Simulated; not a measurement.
{"formula": "Li2O2", "space_group": "P-62m", "property": "point defect", "of": {"defect": "F on O's site", "site": ["O", "4h", "1/3", "2/3", 0.1917]}, "method": {"name": "r²SCAN supercell at one k-point, searched from several starting structures in PBEsol, corrected for its size, and set against HSE06's band edges", "program": "VASP 6.6.1, with our DFT code for the band edges and the permittivity, and pydefect 0.10.1 for the correction", "known_error": "Twenty donors' levels were 0.15 eV from measured ones on average, but the seven deeper than 0.1 eV were 0.4 off and the worst 1.4, and localised holes were up to 0.8 eV too deep; formation energies were 0.5 eV off for Schottky and Frenkel pairs, nearly all in halides, and a like calculation of neutral oxygen vacancies was 0.8 eV off."}, "notes": ["The remaining notes are on the crystal's structure and ground state.", "The gap in r²SCAN is typically 20 to 30% too narrow, by our tests."], "caution": "Some of these results are doubtful; see the notes after them.", "values": {"host_band_gap_eV": 4.23, "stable_charges": [0, -1], "further_charges_may_be_stable": true, "transition_levels": [{"charges": "0/-1", "above_valence_band_eV": 1.33, "below_conduction_band_eV": 2.9, "kind": "hole localised at the defect"}], "formation_energy_with_fermi_level_at_valence_band_top_eV": {"0": 0.87, "-1": 2.2}, "formation_energy_with_fermi_level_in_mid_gap_eV": 0.09, "growth_for_these_energies": {"chemical_potentials_from_elements_at_0_K_eV": {"F": -3.42, "O": -0.11}, "in_equilibrium_with": ["solid Li₂O from the Materials Project", "solid LiF from the Materials Project"]}, "unpaired_electrons": {"0": 1, "-1": 0}, "capture_of_a_carrier": {"charge_before": 0, "captures": "electron", "zero_phonon_line_eV": 2.9, "relaxation_energy_eV": 1.68, "mean_phonon_energy_meV": 89, "huang_rhys_factor": 18.8, "classical_barrier_to_nonradiative_capture_eV": 0.22, "emission_peak_if_radiative_eV": 1.22, "emission_width_at_300_K_eV": 0.94}}, "structure": {"cell": {"a": 5.306, "c": 3.953}, "sites": [["Li", "3f", 0.311, 0, 0], ["Li", "3g", 0.6449, 0, 0.5], ["O", "2e", 0, 0, 0.3097], ["O", "4h", "1/3", "2/3", 0.1917]], "relaxed_in": "r²SCAN", "starting_structure": "a guess, made by putting other elements into another crystal's structure, and relaxing or resizing it with learned potentials"}, "ground_state": {"method": "r²SCAN", "program": "our DFT code", "energy_above_hull_meV_per_atom": 14, "magnetic_order": "none"}, "notes_on_the_results": {"notes": ["Charges from +1 to −1 were calculated, in a supercell of 96 atoms whose images lie 9.5 Å apart. There, at one mean-value k-point, away from Γ, VASP relaxed ten defect structures with PBEsol, and then, with r²SCAN, the best at each charge that the defect held. A relaxation stops, often at its first step in the second functional, once it is predicted to gain under 4 meV more in the first or 8 meV in the second, and that gain is counted. One that runs out of steps may have up to 50 meV left. The size correction (after Kumagai and Oba) uses a static permittivity of 6.8 to 11.5 by axis. Of two sites it is on the one that is lowest at a charge of +1, by 0.21 eV in PBEsol. Its other charges were started only there, and on another site its levels may differ.", "Aligned by the mean electrostatic potential, HSE06's valence-band top lies 0.90 eV below r²SCAN's, and its conduction-band bottom 0.75 eV above r²SCAN's, whose gap is 2.58 eV with the supercell's settings. Unless it is said below, a deep level stays put while those edges move, so its depth changes by that edge's shift.", "At the level (0/−1) the hole is localised on a bonded pair of O that were 1.59 Å apart. Its energy is taken from the orbital that it empties, in the distorted cell with that orbital filled, since r²SCAN would spread it out, and moves with the valence-band top from r²SCAN to HSE06. It isn't known whether the defect can turn positive, since no starting structure put a second hole into the first one's distortion.", "At a charge of −1, it has 6 Li at 1.97 to 2.06 Å and 2 O at 2.20 to 2.23 Å, where O had 1 O at 1.52 Å and 6 Li at 1.98 to 2.10 Å, and lies 0.3 Å off the site. At a charge of 0 the defect has the localised hole. It is shared by two O that were already bonded, and hold 42% of its orbital each. Their bond shortens from 1.59 to 1.39 Å. The first O's 6 bonds to Li, of 1.93 to 2.06 Å, lengthen by between 0.06 and 0.21 Å.", "By these energies the crystal can't form from O₂ at 1000 K and 1 bar (−1.10 eV for O), so the growth that needs the least of that gas is taken, whether or not it is the best.", "At a charge of 0 the defect can capture an electron from the conduction-band bottom, which frees 2.90 eV. The atoms then move, by 1.4 amu^½ Å in mass-weighted distance, and give 1.68 eV to phonons, so the emission peaks at 1.22 eV. Of that relaxation, 0.66 eV is the correction for the cell's size, mostly for the ions' polarisation beyond it. The motion and its forces are only those within the cell. By the forces that set off that motion, the phonons' mean energy is 89 meV, and so the Huang–Rhys factor is 19. That makes the band 0.91 eV wide at half its height in the cold, and 0.94 eV at 300 K. The two states' parabolas cross 0.22 eV up, which is the classical barrier to capture without light. Any error in HSE06's gap passes into these energies. Stiff modes rule the phonons' mean energy, so the Huang–Rhys factor is a lower bound. The electron is taken from its band's edge, though by this method it first traps itself in this crystal, by perhaps 1.79 eV, which would lower the zero-phonon line by as much. In our tests in GaN, this method's emission peaks were 0.15 to 0.9 eV too low.", "By this method a hole also traps itself in the perfect crystal, by 0.84 eV, so no more than the rest of its depth binds it to the defect.", "With the Fermi level less than 2.02 eV below the conduction-band bottom its energy is below zero, so it would form until it had pushed the Fermi level back.", "Only the nearest neighbours are listed, so longer bonds may be left out. HSE06 often makes so wide a gap too narrow, by a few tenths of an eV or, in the widest, by over 2 eV, so levels may lie further from one edge or both than is given, and one just inside the true gap may be missed. The edges' error also passes into the formation energies of charged states, and of those with a shallow or localised carrier.", "The remaining notes are on the crystal's structure and ground state.", "The crystal lies 14 meV per atom above another structure of this formula, one from the Materials Project in space group P6_3/mmc."]}, "run_times": {"this_property": ["Our DFT code, r²SCAN single point (12 atoms, 150 k-points): 6 s on 4 vCPUs (AMD EPYC).", "Our DFT code, HSE06 single point (12 atoms, 150 k-points): 11 s on 16 vCPUs (AMD EPYC).", "Our DFT code, r²SCAN single point with band energies (12 atoms, 288 k-points, bands at 4 k-points): 7 s on 4 vCPUs (AMD EPYC).", "Our DFT code, r²SCAN DFPT Γ-point phonons, permittivity and Born charges with their ground state (12 atoms, 150 k-points, further k-points of its own for the field's response): 25 s on 16 vCPUs (AMD EPYC).", "pydefect, finite-size charge corrections, 23 runs: 2 s each on 4 vCPUs (Intel Xeon), summing to 46 s.", "Its runs, timed or not, include those on the perfect crystal, and any on an element, but not those behind its hull of competing phases."]}}